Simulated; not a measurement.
{"fragment": "NH2", "formula": "H2N", "covered_by": "NH*, 10 in the cell, or 9.4 a nm²", "face": "Rh(211)", "about": "Part of a network of reactions for the thermal atomic layer deposition of Rh on itself. The slab was cut from the crystal at rev-vdW-DF2's lattice (a = 3.811 Å), and is 8.4 Å thick, with its lowest 50% of atoms held. It has (111) terraces three atoms wide, between (100) steps. In rev-vdW-DF2's tests of this slab with Cl, CO and an adatom, a finer k-mesh than the energies' moved an energy of adsorption by up to 0.02 eV (1.3%), a wider cell (where the site was the same) by 0.006 eV (0.4%), and more held layers by 0.03 eV (1.7%), where the percentages are of those energies' mean size. The clean slab has no moment in rev-vdW-DF2, but r²SCAN+rVV10 has a magnetic state that is 2 meV an atom lower, which isn't used.", "method": "Plane-wave PAW DFT in our DFT code. rev-vdW-DF2 made the structures and vibrations, from starts that learned potentials proposed, and r²SCAN+rVV10, optB88-vdW and RPBE are single points on those structures. optB88-vdW is close kin to rev-vdW-DF2, so their agreement shows little. RPBE has no dispersion, so it binds large fragments too weakly, to the slab and to each other. A star marks what is adsorbed. Energies are electronic, with no zero-point energy unless they say so. PET-MAD ran with D3 dispersion. The slab is Rh72, with its lowest 36 atoms held, in a cell of 1.07 nm² by 25 Å, with a dipole correction. Its k-mesh is 2×2 shifted for structures and 3×3 for energies, which are extrapolated from a Gaussian smearing of 0.2 eV. Each energy had a search for lower electronic states. rev-vdW-DF2's also tested for a magnet, and the other methods have spin only where it found one. In a bond or a structure the slab's atoms are marked (s) and the layer's (l), and z is from the slab's highest atom under the layer alone. Atoms count as bonded within 1.22 times the sum of their covalent radii plus 0.1 Å, and hollows of different stacking aren't told apart. Wavenumbers are with the slab held still, so by the reduced mass the stretch of a bond to one of its atoms is too low, by up to about half where that atom is much the lighter. The layer is held still too, so the stretch of a heavy atom's bond to one of its light atoms can be several times too low. The layer's copies are spectators, and whatever the equation names is added to them. Every structure has that same count, which stay whole on the slab but are arranged anew, and its energy is taken against the layer alone, as its own search arranged it, which needn't be the lowest way. What is added can squeeze the spectators into the rest of a small cell, which can cost more than on a wide face at this coverage. Only a metal atom that is added, bare or in a complex, may bond to spectators, and not if one of its ligands is their like. Any other bond to one counts as another species, and so as another step. Whether such a layer would form, or last at a process's temperature, isn't tested here.", "the_layer_alone_in_rev-vdW-DF2": {"copies_by_their_bonds": {"N to 3 Rh": 6, "N to 4 Rh": 2, "N to 2 Rh": 2}}, "known_errors": ["Against 9 binding energies of H, O and small molecules on Ru, Rh and Ir, derived from measurements, the mean absolute error was 0.33 eV (29% of the mean size) in rev-vdW-DF2, 0.49 (43%) in r²SCAN+rVV10, 0.33 (29%) in optB88-vdW and 0.29 (25%) in RPBE. In rev-vdW-DF2, all of them were too strong. RPBE's error is mostly that of NH₃ and two alkanes, which it binds too weakly or not at all. In rev-vdW-DF2, 7 differences between them of over 0.2 eV (0.61 on average) were 25% off, and 100% had the right sign. So rev-vdW-DF2 missed our pass mark (0.2 eV and 25%, with differences under 50% off and 85% right in sign). Trends between faces are barely tested. No measured case had a halogen, a precursor or a large ligand, or was on Mo or a compound.", "That check is of clean faces. Among spectators only two values were checked, water's binding among O on Ru and CO's barrier to burning among O on Rh (with 0.44 of a layer, against the measured 0.5), and the mean absolute error was 0.18 eV (20% of the mean size) in rev-vdW-DF2, 0.33 (37%) in r²SCAN+rVV10, 0.18 (21%) in optB88-vdW and 0.27 (30%) in RPBE. These are too few for a pass.", "A lower arrangement may exist. A fragment that is no step's reactant has seldom had such a start.", "Of 161 random states and tops on covered faces, a search twice as long from another seed found one lower by over 0.1 eV for 29 (18%), by 1.12 eV at most, and only a higher one for 25. It found one for 1 of the 2 that had none.", "In 14 random cases with no spin in the narrower cells, VASP's r²SCAN+rVV10 gave the saddles' heights over their two ends within 0.008 eV of this program's on average (1.0% of their mean size), and 0.04 eV at worst."], "search": "The learned potential PET-MAD relaxed 68 starts, and then 32 changes to the lowest. Some were set aside, as a spectator broke up (8 starts); it bonded to a spectator (4 starts); two spectators came within bonding distance (2 starts). Another learned potential relaxed the lowest again. DFT relaxed 3 of the proposed structures.", "reaction": "NH3(g) → NH2* + 0.5 H2(g)", "its_energy_eV": {"covered": {"rev-vdW-DF2": -0.11, "r²SCAN+rVV10": -0.26, "optB88-vdW": -0.12, "RPBE": 0.52, "range": "0.78 eV, 309% of their mean size (0.15 eV without RPBE)", "signs": "differ, but only by RPBE's"}, "clean": {"rev-vdW-DF2": -0.99, "r²SCAN+rVV10": -1.08, "optB88-vdW": -1.0, "RPBE": -0.52}}, "rise_from_the_clean_face_eV": {"rev-vdW-DF2": 0.88, "r²SCAN+rVV10": 0.82, "optB88-vdW": 0.88, "RPBE": 1.04, "range": "0.22 eV, 24% of their mean size (0.06 eV without RPBE)", "signs": "agree"}, "in_rev-vdW-DF2": {"bonded": "N to 2 Rh", "bonded_on_the_clean_face": "N to 2 Rh", "bonds_to_the_slab_Å": {"N1–Rh(s)": [2.03, 2.07]}, "own_bonds_Å": {"N1–H2": 1.03, "N1–H3": 1.02}, "bader_charge_e": -0.26, "bader_charges_e": {"N1": -0.95, "H2": 0.34, "H3": 0.34}, "work_function_eV": {"the_layer_alone": 3.76, "with_it": 3.49}, "wavenumbers_cm-1": "132 391 477 636 732 793 1486 3322 3414", "to_the_nearest_spectators_Å": ["H2–H(l) 2.13", "N1–N(l) 2.86", "N1–N(l) 2.94"], "structure_Å": "N1 0.00 0.00 1.32; H2 0.61 0.80 1.52; H3 -0.32 -0.40 2.21; Rh(s) 0.78 -1.37 -0.03; Rh(s) -1.43 0.32 -0.09; H(l) 2.62 0.53 0.86; N(l) 2.28 -1.72 1.20; N(l) -2.56 -1.20 0.49"}, "run_times": ["a search for a fragment's layers with the learned potential PET-MAD (120 atoms): 2,578 s on 16 vCPUs (AMD EPYC).", "anneals by molecular dynamics, and relaxations with a learned potential, and not DFT (92 atoms): 80 s on one shared H100.", "relaxations with a learned potential, and not DFT, 2 runs (92 to 95 atoms): 1 s each on one shared H100.", "rev-vdW-DF2 relaxation of a slab in our DFT code, 7 runs (92 to 95 atoms): 98 to 215 s each on 16 vCPUs (AMD EPYC, Intel Xeon).", "rev-vdW-DF2 single point on a slab in our DFT code, with a search for lower electronic states, 3 runs (92 to 95 atoms): 44 to 454 s each on 16 vCPUs (AMD EPYC).", "a search for a fragment's poses with the learned potential PET-MAD (75 atoms): 101 s on 16 vCPUs (Intel Xeon).", "a search for a fragment's poses among spectators with the learned potential PET-MAD (95 atoms): 230 s on 16 vCPUs (Intel Xeon).", "r²SCAN+rVV10 single point on a slab in our DFT code, with a search for lower electronic states, 2 runs (92 to 95 atoms): 275 to 302 s each on 16 vCPUs (AMD EPYC).", "optB88-vdW single point on a slab in our DFT code, with a search for lower electronic states, 2 runs (92 to 95 atoms): 96 to 213 s each on 16 vCPUs (AMD EPYC).", "RPBE single point on a slab in our DFT code, with a search for lower electronic states, 2 runs (92 to 95 atoms): 40 to 82 s each on 16 vCPUs (AMD EPYC).", "rev-vdW-DF2 force constants of an adsorbate by finite differences in our DFT code (95 atoms): 913 s on 16 vCPUs (Intel Xeon)."]}